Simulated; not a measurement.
{"formula": "Cs2AuBr7", "space_group": "I4/mmm", "property": "relaxed structure and formation energy", "method": {"name": "r²SCAN+rVV10", "program": "dft"}, "notes": ["A learned potential took the relaxation's first steps, and DFT finished it. No distortion of lower symmetry was looked for, except any that an order of spins or orbitals brings, so the crystal may be unstable against one.", "The values with spin–orbit coupling rest on a further run, with no atom moved. All the others leave it out.", "The hull is built from a list of measured and predicted phases of these elements, in the same method. Most of those were relaxed by a learned potential and then loosely by DFT, which in a few left the potential's cell as it was.", "In our tests the cohesive energies of 22 transition metals missed by 0.4 eV per atom on average, and a compound carries its elements' errors in proportion.", "A label such as Br1 counts that element's sites, in the structure's order.", "The formation energy is relative to bcc Cs, fcc Au and solid Br₂.", "Our list of phases has no other structure of this formula, so none was compared.", "In our tests on compounds of Rh, Ir, Pd, Pt or Au with oxygen or a halogen, the gap in r²SCAN+rVV10 was typically 30 to 50% narrower than HSE06's, which may itself be too wide."], "values": {"formation_energy_eV_per_atom": -0.978, "energy_above_hull_meV_per_atom": 2, "cohesive_energy_eV_per_atom": 2.55, "band_gap_eV": 1.36, "gap_is_direct": false, "least_direct_gap_eV": 1.38, "density_g_per_cm3": 4.74, "volume_Å3_per_atom": 35.81, "magnetic_order": "none", "formation_energy_with_spin_orbit_eV_per_atom": -0.979, "band_gap_with_spin_orbit_eV": 1.27, "least_direct_gap_with_spin_orbit_eV": 1.33, "dimensions_of_bonding": 3, "is_polar": false, "nearest_neighbours_Å": {"Au–Br": 2.46, "Br–Br": 2.55, "Cs–Br": 4.0}, "neighbours": {"Cs": "12 Br at 4.00 Å [CsBr₁₂ cuboctahedron]", "Au": "6 Br (4 at 2.46 and 2 at 3.06 Å) [AuBr₄ square]", "Br1": "2 Br at 2.55 Å (180° apart)", "Br2": "1 Br at 2.55 Å, 1 Au at 3.06 Å (Br–Br–Au 180°) and 4 Cs at 4.00 Å", "Br3": "1 Au at 2.46 Å and 4 Cs at 4.00 Å"}, "lowest_mixture_of_other_formulas": [{"formula": "Cs3Au2Br11", "space_group": "P2_1/c", "share_of_atoms": 0.8, "formation_energy_eV_per_atom": -0.949, "structure_is_from": "the Materials Project"}, {"formula": "CsBr3", "space_group": "Pnma", "share_of_atoms": 0.2, "formation_energy_eV_per_atom": -1.102, "structure_is_from": "the Materials Project"}], "energy_above_that_mixture_meV_per_atom": 2}, "structure": {"cell": {"a": 7.983, "c": 11.236}, "sites": [["Cs", "4d", 0, 0.5, 0.25], ["Au", "2a", 0, 0, 0], ["Br", "2b", 0, 0, 0.5], ["Br", "4e", 0, 0, 0.2727], ["Br", "8h", 0.2181, 0.2181, 0]], "relaxed_in": "r²SCAN+rVV10", "before_relaxation": {"source": "a calculated one from the Alexandria database", "space_group": "I4/mmm", "cell": {"a": 8.215, "c": 11.701}, "sites": [["Cs", "4d", 0, 0.5, 0.25], ["Au", "2a", 0, 0, 0], ["Br", "2b", 0, 0, 0.5], ["Br", "4e", 0, 0, 0.2796], ["Br", "8h", 0.2146, 0.2146, 0]]}}, "notes_on_the_results": {"notes": ["The relaxed crystal is itself among the listed phases, one from Alexandria.", "No moments survive from a start with parallel spins.", "The band gap is indirect, from a point near k = (0.61, 0.06, 0) to the zone-boundary point k = (0.5, 0.5, 0). The least direct gap lies at the zone-boundary point k = (0.5, 0.5, 0.5). Here k is in the reciprocal axes of the conventional cell."], "on_the_method": {"known_error": "On compounds with a large volume per atom in our tests, it missed measured formation enthalpies by 0.06 eV per atom and volumes by 1.7% on average. Its competing phases and elements may have used any of our builds. Put on one zero, their energies agreed within 0.13 meV per atom in nine of ten, but about one magnetic run in fifty ended in another state."}}, "run_times": {"relaxation_and_ground_state": ["The learned potential PET-MAD, first guess at the structure, which DFT may not use (10 atoms): 10 s on 4 vCPUs (AMD EPYC).", "r²SCAN+rVV10 single point, 2 runs (10 atoms): 5 s (16 k-points) and 11 s (3×3×3 k-mesh, spin-polarised) on 4 vCPUs (AMD EPYC).", "r²SCAN+rVV10 relaxation (10 atoms, 3×3×3 k-mesh, 8 steps): 28 s on 4 vCPUs (AMD EPYC).", "r²SCAN+rVV10 relaxation (10 atoms, 5×5×5 k-mesh, 4 steps): 9 s on 16 vCPUs (AMD EPYC).", "r²SCAN+rVV10 single point with band energies, 2 runs (10 atoms, 3×3×3 k-mesh): 8 s (bands at 21 k-points) and 18 s (bands at 31 k-points) on 4 vCPUs.", "r²SCAN+rVV10+SOC single point with band energies (10 atoms, 16 k-points, bands at 9 k-points): 8 s on 16 vCPUs (AMD EPYC).", "Together these used 9.9 vCPU-minutes."]}}